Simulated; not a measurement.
{"formula": "CsNi(SCN)3", "space_group": "P2_1/c", "property": "relaxed structure and formation energy", "method": {"name": "r²SCAN", "program": "dft", "known_error": "On compounds other than oxides and halides in our tests, it missed measured formation enthalpies by 0.06 eV per atom and volumes by 1.6% on average. Its competing phases and elements may have used any of our builds. Put on one zero, their energies agreed within 0.13 meV per atom in nine of ten, but about one magnetic run in fifty ended in another state."}, "notes": ["The hull is built from a list of measured and predicted phases of these elements, in the same method. Most of those were relaxed by a learned potential and then loosely by DFT, which in a few left the potential's cell as it was.", "In our tests the cohesive energies of 22 transition metals missed by 0.4 eV per atom on average, and a compound carries its elements' errors in proportion.", "A label such as Ni1 counts that element's sites, in the structure's order.", "Our list of phases has no other structure of this formula, so none was compared.", "r²SCAN can choose the wrong magnetic order, or give one to a crystal that really has none."], "caution": "Some of these results are doubtful; see the notes after them.", "values": {"formation_energy_eV_per_atom": -0.145, "energy_above_hull_meV_per_atom": 197, "cohesive_energy_eV_per_atom": 4.82, "band_gap_eV": 1.85, "gap_is_direct": false, "least_direct_gap_eV": 1.87, "density_g_per_cm3": 2.6, "volume_Å3_per_atom": 21.25, "magnetic_order": "antiferromagnetic", "kind_of_order_is_decided_in_this_method": false, "net_moment_μB_per_formula_unit": 0.0, "dimensions_of_bonding": 3, "is_polar": false, "nearest_neighbours_Å": {"C–N": 1.17, "C–S": 1.63, "Ni–N": 1.97, "Cs–N": 3.2}, "neighbours": {"Cs": "3 N (1 at 3.20, 1 at 3.34 and 1 at 3.50 Å), 4 C (1 at 3.50, 1 at 3.68 and 2 at 3.89 Å), 7 S at 3.61 to 4.13 Å and 1 Ni at 4.08 Å [4 more C at 4.40 to 4.52 Å]", "Ni1": "4 N (2 at 2.02 and 2 at 2.03 Å) and 2 S at 2.54 Å [NiN₄S₂ octahedron]", "Ni2": "2 N at 1.97 Å (180° apart) and 4 S (2 at 2.50 and 2 at 2.54 Å) [NiN₂S₄ octahedron, angles 86 to 94°]", "C1": "1 N at 1.17 Å, 1 S at 1.63 Å (N–C–S 179°) and 1 Cs at 3.50 Å", "C2": "1 N at 1.17 Å, 1 S at 1.64 Å (N–C–S 178°) and 2 Cs at 3.89 Å", "C3": "1 N at 1.17 Å and 1 S at 1.63 Å (N–C–S 180°)", "N1, N2 and N3": "1 C at 1.17 Å, 1 Ni at 1.97 to 2.03 Å (C–N–Ni 154 to 155°) and 1 Cs at 3.20 to 3.50 Å", "S1 and S3": "1 C at 1.63 to 1.64 Å, 1 Ni at 2.50 to 2.54 Å (C–S–Ni 100 to 107°) and 2 Cs at 3.61 to 3.69 Å", "S2": "1 C at 1.63 Å, 1 Ni at 2.54 Å (C–S–Ni 101°) and 3 Cs (1 at 3.89, 1 at 4.08 and 1 at 4.13 Å)"}, "lowest_mixture_of_other_formulas": [{"formula": "N2", "space_group": "Pa-3", "share_of_atoms": 0.273, "formation_energy_eV_per_atom": -0.016, "structure_is_from": "the Materials Project"}, {"formula": "C", "share_of_atoms": 0.273}, {"formula": "Cs2S5", "space_group": "P2_12_12_1", "share_of_atoms": 0.182, "formation_energy_eV_per_atom": -0.757, "structure_is_from": "the Materials Project"}, {"formula": "Cs2Ni3S4", "space_group": "P6_3/mmc", "share_of_atoms": 0.175, "formation_energy_eV_per_atom": -0.901, "structure_is_from": "the Materials Project"}, {"formula": "NiS2", "space_group": "Pa-3", "share_of_atoms": 0.097, "formation_energy_eV_per_atom": -0.429, "structure_is_from": "the Materials Project"}], "energy_above_that_mixture_meV_per_atom": 197}, "measured": ["Measured at an unlisted temperature: a = 5.554 Å, b = 13.294 Å, c = 13.138 Å and β = 107.95° (Fleck, Acta Crystallographica C, 2004; COD 2014096). The relaxed volume is 1.3% larger. In the measured cell, the relaxed fractional coordinates put every atom within 0.09 Å of its measured place.", "Measured: volume 20.51 Å³/atom (15 K, diffraction).", "Measured: volume 20.97 Å³/atom (293 K, diffraction)."], "structure": {"cell": {"a": 5.548, "b": 13.429, "c": 13.211, "beta": 108.23}, "sites": [["Cs", "4e", 0.0643, 0.2237, 0.2158], ["Ni", "2a", 0, 0, 0], ["Ni", "2d", 0.5, 0, 0.5], ["C", "4e", 0.0324, 0.594, 0.0707], ["C", "4e", 0.3171, 0.5479, 0.7363], ["C", "4e", 0.4795, 0.6164, 0.4928], ["N", "4e", 0.164, 0.0602, 0.4315], ["N", "4e", 0.1944, 0.5086, 0.6582], ["N", "4e", 0.2725, 0.5859, 0.4736], ["S", "4e", 0.2317, 0.1587, 0.981], ["S", "4e", 0.3029, 0.6429, 0.0731], ["S", "4e", 0.4864, 0.6066, 0.8435]], "relaxed_in": "r²SCAN", "before_relaxation": {"source": "a measured one from the Crystallography Open Database", "space_group": "P2_1/c", "cell": {"a": 5.554, "b": 13.294, "c": 13.138, "beta": 107.95}, "sites": [["Cs", "4e", 0.0646, 0.2295, 0.2178], ["Ni", "2a", 0, 0, 0], ["Ni", "2d", 0.5, 0, 0.5], ["C", "4e", 0.0381, 0.5937, 0.0746], ["C", "4e", 0.3188, 0.5494, 0.7377], ["C", "4e", 0.48, 0.6177, 0.4897], ["N", "4e", 0.1556, 0.0599, 0.4291], ["N", "4e", 0.1957, 0.5109, 0.6607], ["N", "4e", 0.2766, 0.5868, 0.472], ["S", "4e", 0.2301, 0.1616, 0.9842], ["S", "4e", 0.3105, 0.6446, 0.0777], ["S", "4e", 0.4909, 0.6098, 0.8454]]}}, "notes_on_the_results": {"notes": ["DFT reaches this structure both by itself and after a learned potential has taken the relaxation's first steps. No distortion of lower symmetry was looked for, except any that an order of spins or orbitals brings, so the crystal may be unstable against one.", "The formation energy is relative to bcc Cs, ferromagnetic fcc Ni, graphite, N₂ molecules and orthorhombic S₈.", "The relaxed crystal is itself among the listed phases, one from the Materials Project, and the Materials Project or the COD lists a sample in its space group.", "The magnetic order is undecided, since the lowest states are too close to rank with confidence.", "The gap depends on the order: in r²SCAN and on the same k-points, another state, with a net moment of 2.0 μB per formula unit, has a gap that is 0.10 eV narrower.", "The band gap is indirect, from the zone-boundary point k = (0.5, 0.5, −0.5) to the zone-boundary point k = (0, 0, 0.5). The least direct gap lies at the zone-boundary point k = (0.5, 0.5, −0.5). Here k is in the reciprocal axes of the conventional cell.", "Without a U, the gap in r²SCAN of a compound with moments on an open d shell can be several times too narrow."]}, "run_times": {"relaxation_and_ground_state": ["The learned potential PET-OMat, first guess at the structure, which DFT may not use (44 atoms): 12 s on 4 vCPUs (AMD EPYC).", "r²SCAN single point, 24 runs: from 11 s (44 atoms, 12 k-points, light settings) to 46 s (44 atoms, 48 k-points, spin-polarised) on 16 vCPUs (AMD EPYC), summing to 10 min.", "r²SCAN relaxation, 2 runs (44 atoms, spin-polarised): 23 s (8 k-points, 5 steps) and 39 s (12 k-points, 6 steps) on 16 vCPUs (AMD EPYC).", "r²SCAN single point with band energies, 2 runs (44 atoms, 48 k-points, spin-polarised): 2.3 min (bands at 106 k-points) and 2.8 min (bands at 117 k-points) on 16 vCPUs (AMD EPYC).", "Together these used 4.4 vCPU-hours."]}}